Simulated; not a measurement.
{"formula": "CuPdSbS3", "space_group": "P2_12_12_1", "property": "band gap", "method": {"name": "HSE06, without phonons or spin–orbit coupling, but for the values that name the coupling", "program": "dft", "known_error": "In our tests on nine compounds of Pd, Pt or Ir without moments, none an oxide, fluoride or chloride, HSE06 missed the measured gap by 0.3 eV on average, either way."}, "notes": ["HSE06's band edges were sought on its k-mesh, at points where the ground state's bands lie at or near their edges, and where its own levels pointed to a narrower gap. So a place that symmetry doesn't fix is usually taken from those bands, and is only rough.", "The change that spin–orbit coupling makes to the gap is from HSE06 made self-consistent with it.", "Coordinates of k are in the reciprocal axes of the conventional cell."], "values": {"band_gap_eV": 1.34, "gap_type": "direct", "valence_top_at": "near k = (0.33, 0, 0)", "conduction_bottom_at": "near k = (0.33, 0, 0)", "least_direct_gap_eV": 1.34, "band_gap_with_spin_orbit_eV": 1.31, "least_direct_gap_with_spin_orbit_eV": 1.31}, "structure": {"cell": {"a": 5.013, "b": 7.557, "c": 12.714}, "sites": [["Cu", "4a", 0.0266, 0.1184, 0.4361], ["Pd", "4a", 0.0059, 0.6303, 0.7508], ["Sb", "4a", 0.0417, 0.1241, 0.1278], ["S", "4a", 0.2203, 0.1284, 0.9134], ["S", "4a", 0.2284, 0.6295, 0.9161], ["S", "4a", 0.2491, 0.379, 0.7054]], "relaxed_in": "r²SCAN", "starting_structure": "a calculated one from the Open Quantum Materials Database"}, "ground_state": {"method": "r²SCAN", "program": "dft", "energy_above_hull_meV_per_atom": 0, "band_gap_eV": 0.7, "band_gap_with_spin_orbit_eV": 0.67, "magnetic_order": "none"}, "run_times": {"this_property": ["HSE06 single point with band energies (24 atoms, 54 k-points, bands at 8 k-points): 70 s on 32 vCPUs (AMD EPYC).", "HSE06 single point with band energies (24 atoms, 8 k-points, bands at 2 k-points): 37 s on 16 vCPUs (AMD EPYC).", "HSE06+SOC single point with band energies (24 atoms, 8 k-points, bands at 2 k-points): 2.9 min on 32 vCPUs (AMD EPYC).", "Together these used 2.3 vCPU-hours."]}}